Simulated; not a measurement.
{"formula": "Ba2Mn2PuN6", "space_group": "R-3m", "property": "band gap", "method": {"name": "HSE06, without phonons or spin–orbit coupling", "program": "dft", "known_error": "In our tests HSE06 left no gap in two magnets that are measured to have one of about 1 eV or more."}, "notes": ["The calculation keeps the crystal's symmetry, so it could miss a gap that needs orbitals or charges to order, or atoms to pair.", "The remaining notes are on the crystal's structure and ground state.", "A partly filled 5f shell has several states in r²SCAN, and a calculation can end in one that is up to 0.1 eV per atom above the lowest, with another gap and another ranking of the magnetic orders. In our tests, r²SCAN's volumes for metals with moments on plutonium ran from 6% too small to 10% too large.", "The ground state's moments on plutonium are the spins alone, without the orbital moments that spin–orbit coupling brings. The real moments on plutonium, and their order, may be quite different, and in many such metals they vanish.", "DFT can miss strong correlation in the 5f bands of plutonium, so the real states at the Fermi level may be quite different.", "r²SCAN can give a metal moments that are too large, or that the real one lacks, and can choose the wrong order."], "caution": "The crystal's structure or ground state is in some doubt; see the notes after the results.", "structure": {"cell": {"a": 5.97, "c": 17.136}, "sites": [["Ba", "6c", 0, 0, 0.2298], ["Mn", "6c", 0, 0, 0.431], ["Pu", "3a", 0, 0, 0], ["N", "18h", 0.1597, 0.8403, 0.5894]], "relaxed_in": "r²SCAN", "starting_structure": "a calculated one from the Alexandria database"}, "values": {"band_gap_eV": 0.0}, "ground_state": {"method": "r²SCAN", "program": "dft", "energy_above_hull_meV_per_atom": 67, "band_gap_eV": 0.0, "band_gap_with_spin_orbit_eV": 0.0, "magnetic_order": "antiferromagnetic"}, "notes_on_the_results": {"notes": ["The bands touch, cross or nearly do, so any gap is under 0.05 eV.", "The band edges aren't followed once the gap has closed, so how far the bands overlap or have crossed is unknown.", "The remaining notes are on the crystal's structure and ground state.", "The Mn ions lie on a symmetry axis and, by a rough count from the net moment, may have their d level partly filled, and no run started from a Jahn–Teller distortion that alternates from ion to ion. So r²SCAN could have missed a gap that needs such a distortion, or an order of the orbitals or charges.", "The ground state's bands, in r²SCAN, touch or overlap only slightly, and that functional can close a real gap.", "Spin–orbit coupling takes the ground state's density of states at the Fermi level from 0.12 to 0.17 per eV per atom."]}, "run_times": {"this_property": ["HSE06 single point with band energies, 4 runs (22 atoms, 49 k-points, spin-polarised): from 7.4 min (bands at 5 k-points) to 34 min (bands at 19 k-points) on 16 vCPUs (Intel Xeon), summing to 89 min.", "HSE06 single point with band energies (22 atoms, 49 k-points, bands at 5 k-points, spin-polarised): 5.0 min on 32 vCPUs (Intel Xeon).", "PBEsol+U single point, 5 runs (22 atoms, 16 k-points, spin-polarised): 20 to 81 s each on 4 vCPUs (Intel Xeon), summing to 3.5 min.", "PBEsol+U search for the lowest filling of the orbitals (22 atoms, 16 k-points, spin-polarised, light settings): 53 s on 4 vCPUs (Intel Xeon).", "Together these used 27 vCPU-hours."]}}